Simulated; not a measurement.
{"formula": "BaCo2Ga2", "space_group": "Fddd", "property": "magnetic ground state among collinear orders", "method": {"name": "r²SCAN", "program": "dft", "known_error": "On metals of V to Ni other than oxides and halides in our tests, it told rightly whether a magnet has a net moment or is an antiferromagnet in 82 of 96, made strong magnets' net moments 14% too large on average, and gave moments to 13 of 22 that have no magnetic order. Its competing phases and elements may have used any of our builds. Put on one zero, their energies agreed within 0.13 meV per atom in nine of ten, but about one magnetic run in fifty ended in another state."}, "notes": ["The moments are spins alone, and a site's is that within a sphere whose radius is about 0.4 of its atom's shortest bond.", "r²SCAN puts the magnetic metals Cr, Fe and Co too low in energy beside many of their compounds, so one that has been made can seem unstable, most of all where that element is among its competing phases.", "Plain r²SCAN's moments in the antiferromagnetic metals that we tested were about right where the measured ones are large, but 1 to 2 μB too high where those are about 2 μB or less. Plain r²SCAN also gives moments, small or large, to many metals that have no magnetic order."], "caution": "Some of these results are doubtful; see the notes after them.", "values": {"magnetic_order": "antiferromagnetic", "kind_of_order_is_decided_in_this_method": true, "net_moment_μB_per_formula_unit": 0.0, "site_moments_μB": {"Co": [1.23, -1.23]}, "list_of_orders": [{"order": "the ground state's order (spins opposed in all of the Co–Co pairs at 2.89 Å and all at 3.07 Å)", "energy_meV_per_magnetic_atom": -91}, {"order": "spins opposed in none of the Co–Co pairs at 2.89 Å and half at 3.07 Å", "energy_meV_per_magnetic_atom": -66}, {"order": "spins opposed in none of the Co–Co pairs at 2.89 Å and all at 3.07 Å", "energy_meV_per_magnetic_atom": -49}, {"order": "spins opposed in all of the Co–Co pairs at 2.89 Å and none at 3.07 Å", "energy_meV_per_magnetic_atom": -48}, {"order": "parallel spins (1.0 μB on Co)", "energy_meV_per_magnetic_atom": 0}]}, "structure": {"origin_choice": 2, "cell": {"a": 6.137, "b": 10.593, "c": 12.384}, "sites": [["Ba", "8a", 0.125, 0.125, 0.125], ["Co", "16g", 0.125, 0.125, 0.5081], ["Ga", "16f", 0.125, 0.445, 0.125]], "relaxed_in": "r²SCAN", "starting_structure": "a guess, made by putting other elements into a known structure and scaling its cell"}, "ground_state": {"method": "r²SCAN", "program": "dft", "energy_above_hull_meV_per_atom": 248}, "notes_on_the_results": {"notes": ["By their coarse meshes of k-points, the list's energies can be several meV off.", "Spins are opposed in all of the Co–Co pairs at 2.89 Å and in all at 3.07 Å. The spins form alternating (011) layers, 1.9 to 2.1 Å apart.", "This is the lowest state found from 17 collinear starts. The list's distances and energies, per Co, are from rougher runs with fewer k-points, on one structure close to the final one. With the two compared states relaxed and with the full k-points, this state lies 53 meV per Co below the state without moments. The list leaves out further states, from −24 up."]}}